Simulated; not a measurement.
{"formula": "La6CrSn2S14", "space_group": "P1", "property": "band gap", "method": {"name": "HSE06, without phonons or spin–orbit coupling, but for the values that name the coupling", "program": "dft", "known_error": "In our tests on 44 magnetic insulators of 3d metals, HSE06 missed the measured gap, mostly an edge of absorption, by 0.7 eV on average, and was usually too wide."}, "notes": ["Whether the gap is direct is judged in the zone of the magnetic cell, which is twice as large as the crystal's primitive cell and folds its bands.", "HSE06 can open a false gap in a magnetic chalcogenide, pnictide or intermetallic compound of V, Cr, Fe, Co or Ni that is really a metal, or make a real gap far too wide: in one of our tests three times the measured one.", "That is with the moments along c, and is only an estimate, since a magnet's band edges may be other states in the two methods.", "The remaining notes are on the crystal's structure and ground state.", "r²SCAN can choose the wrong magnetic order, or give one to a crystal that really has none."], "caution": "The crystal's structure or ground state is in some doubt; see the notes after the results.", "values": {"band_gap_eV": 2.09, "gap_type": "indirect", "least_direct_gap_eV": 2.12, "band_gap_with_spin_orbit_eV": 2.09}, "structure": {"cell": {"a": 6.059, "b": 10.254, "c": 10.36, "alpha": 60.85, "beta": 89.52, "gamma": 89.92}, "sites": [["La", "1a", 0, 0, 0], ["La", "1a", 0.0004, 0.0938, 0.4173], ["La", "1a", 0.0065, 0.577, 0.505], ["La", "1a", 0.5005, 0.4507, 0.2758], ["La", "1a", 0.5044, 0.3522, 0.8629], ["La", "1a", 0.5064, 0.8675, 0.7723], ["Cr", "1a", 0.2811, 0.2243, 0.6367], ["Sn", "1a", 0.4242, 0.8943, 0.3029], ["Sn", "1a", 0.9302, 0.5515, 0.9733], ["S", "1a", 0.032, 0.3856, 0.3759], ["S", "1a", 0.0552, 0.3125, 0.7827], ["S", "1a", 0.057, 0.9901, 0.7305], ["S", "1a", 0.2582, 0.1354, 0.1576], ["S", "1a", 0.2589, 0.739, 0.216], ["S", "1a", 0.2603, 0.8027, 0.544], ["S", "1a", 0.3181, 0.5586, 0.9678], ["S", "1a", 0.5014, 0.4595, 0.5491], ["S", "1a", 0.5067, 0.1374, 0.49], ["S", "1a", 0.5309, 0.0605, 0.9003], ["S", "1a", 0.7629, 0.3101, 0.1208], ["S", "1a", 0.7635, 0.7111, 0.0553], ["S", "1a", 0.7685, 0.6417, 0.7325], ["S", "1a", 0.8124, 0.8876, 0.3109]], "relaxed_in": "r²SCAN", "starting_structure": "a guess, made by putting other elements into a known structure and scaling its cell"}, "ground_state": {"method": "r²SCAN", "program": "dft", "energy_above_hull_meV_per_atom": 23, "band_gap_eV": 0.86, "band_gap_with_spin_orbit_eV": 0.85, "magnetic_order": "antiferromagnetic"}, "notes_on_the_results": {"notes": ["Spin–orbit coupling doesn't change the gap in r²SCAN on this structure, and so is taken not to change HSE06's.", "The remaining notes are on the crystal's structure and ground state.", "The crystal's relaxation began in space group P3 with 23 atoms in the primitive cell, and didn't keep that symmetry."]}, "run_times": {"this_property": ["HSE06 single point with band energies (46 atoms, 4 k-points, bands at 7 k-points, spin-polarised): 2.3 min on 32 vCPUs (AMD EPYC)."]}}